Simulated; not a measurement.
{"formula": "Ba2Ir3AgSn4", "space_group": "P-4m2", "property": "plasma frequency and Fermi velocity", "method": {"name": "r²SCAN", "program": "The DFT code and BoltzTraP2 26.3.1", "known_error": "In our tests on 28 metals, its plasma frequencies missed the measured ones by 13% in the median and were mostly too high, most of all in the magnets Fe and FeSn, at 1.7 and 2.6 times the measured."}, "notes": ["BoltzTraP2 interpolated the bands from 228 irreducible k-points. The sums over the Fermi surface are at 300 K, without spin–orbit coupling. The plasma frequency is Drude's, unscreened. All electrons are taken to have one mean free path λ, which isn't calculated. Correlations that make electrons heavier are left out."], "structure": {"cell": {"a": 4.731, "c": 10.748}, "sites": [["Ba", "2g", 0, 0.5, 0.2481], ["Ir", "1a", 0, 0, 0], ["Ir", "2g", 0, 0.5, 0.6232], ["Ag", "1b", 0.5, 0.5, 0], ["Sn", "1c", 0.5, 0.5, 0.5], ["Sn", "1d", 0, 0, 0.5], ["Sn", "2g", 0, 0.5, 0.8711]], "relaxed_in": "r²SCAN", "starting_structure": "a calculated one from the Alexandria database"}, "values": {"plasma_frequency_eV": 3.33, "rms_fermi_velocity_1e5_m_per_s": 3.69, "resistivity_times_mean_free_path_1e-16_ohm_m2": 18.0, "lowest_plasma_frequency_eV": 1.85, "highest_plasma_frequency_eV": 3.86, "resistivity_times_mean_free_path_along_best_axis_1e-16_ohm_m2": 13.6, "resistivity_times_mean_free_path_along_worst_axis_1e-16_ohm_m2": 52.9}, "ground_state": {"method": "r²SCAN", "program": "dft", "energy_above_hull_meV_per_atom": 55, "magnetic_order": "none"}, "notes_on_the_results": {"notes": ["The plasma frequency is 3.86 eV in the ab plane and 1.85 along c, with a root mean square of 3.33. On their own k-mesh, these sums have 0.75 states per eV and atom at the Fermi level.", "The resistivity times λ is 13.6 × 10⁻¹⁶ Ω m² in the ab plane and 52.9 along c, with a harmonic mean of 18.0."]}, "run_times": {"this_property": ["r²SCAN single point with band energies (10 atoms, 196 k-points, bands at 40 k-points): 36 s on 4 vCPUs (AMD EPYC).", "r²SCAN single point with band energies, 4 runs (10 atoms, 196 k-points): from 16 s (bands at 98 k-points) to 48 s (bands at 320 k-points) on 16 vCPUs (AMD EPYC), summing to 2.0 min.", "BoltzTraP2, band interpolation and Boltzmann transport, 3 runs (10 atoms, 8 bands): from 3 s (40 irreducible k-points) to 5 s (228 irreducible k-points) on 4 vCPUs (AMD EPYC), summing to 12 s.", "Together these used 35 vCPU-minutes."]}}